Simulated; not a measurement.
{"formula": "MnAl2Te4", "space_group": "I-4", "property": "band gap", "method": {"name": "HSE06, without phonons or spin–orbit coupling, but for the values that name the coupling", "program": "dft", "known_error": "In our tests on eight chalcogenides of divalent manganese, HSE06 missed the measured gap by 0.3 eV on average, and was about 1 eV too narrow in the one oxide."}, "notes": ["Whether the gap is direct is judged in the zone of the magnetic cell, which is twice as large as the crystal's primitive cell and folds its bands.", "Excitations within a partly filled d shell can absorb light far below this gap.", "That is with the moments along c, and is only an estimate, since a magnet's band edges may be other states in the two methods.", "The remaining notes are on the crystal's structure and ground state.", "r²SCAN+rVV10 can choose the wrong magnetic order, or give one to a crystal that really has none."], "values": {"band_gap_eV": 2.54, "gap_type": "indirect", "least_direct_gap_eV": 2.64, "band_gap_with_spin_orbit_eV": 2.39}, "structure": {"cell": {"a": 6.11, "c": 11.792}, "sites": [["Mn", "2a", 0, 0, 0], ["Al", "2b", 0, 0, 0.5], ["Al", "2c", 0, 0.5, 0.25], ["Te", "8g", 0.2322, 0.2529, 0.6342]], "relaxed_in": "r²SCAN+rVV10", "starting_structure": "a calculated one from the Alexandria database"}, "ground_state": {"method": "r²SCAN+rVV10", "program": "dft", "energy_above_hull_meV_per_atom": 0, "band_gap_eV": 1.88, "band_gap_with_spin_orbit_eV": 1.73, "magnetic_order": "antiferromagnetic"}, "notes_on_the_results": {"notes": ["The gap with spin–orbit coupling is HSE06's, less the 0.15 eV that the coupling takes from the gap in r²SCAN+rVV10 on this structure."]}, "run_times": {"this_property": ["HSE06 single point with band energies (14 atoms, 18 k-points, bands at 7 k-points, spin-polarised): 92 s on 16 vCPUs (AMD EPYC)."]}}